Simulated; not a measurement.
{"formula": "Sr2Hf3O8", "space_group": "C2/m", "property": "point defect", "of": {"defect": "Li on Sr's site"}, "method": {"name": "r²SCAN supercell at one k-point, searched from several starting structures in PBEsol, corrected for its size, and set against HSE06's band edges", "program": "VASP 6.6.1, with our DFT code for the band edges and the permittivity, and pydefect 0.10.1 for the correction", "known_error": "Twenty-four acceptors' levels were 0.26 eV from measured ones on average, and mostly too deep, and localised holes were up to 0.8 eV too deep; formation energies were 0.5 eV off for Schottky and Frenkel pairs, nearly all in halides, and a like calculation of neutral oxygen vacancies was 0.8 eV off."}, "notes": ["Charges from +3 to −1 were calculated, in a supercell of 65 atoms whose images lie 9.9 Å apart. There, at one mean-value k-point, away from Γ, VASP relaxed 14 defect structures with PBEsol, and then, with r²SCAN, the best at each charge that the defect held. A relaxation stops, often at its first step in the second functional, once it is predicted to gain under 4 meV more in the first or 8 meV in the second, and that gain is counted. One that runs out of steps may have up to 50 meV left. The size correction (after Kumagai and Oba) uses a static permittivity of 9.4 to 17.6 by axis.", "This Li has no valence electron left to give once the defect's charge is −1, so at +1 the further holes are on the host's atoms. Only the nearest neighbours are listed, so longer bonds may be left out. HSE06 often makes so wide a gap too narrow, by a few tenths of an eV or, in the widest, by over 2 eV, so levels may lie further from one edge or both than is given, and one just inside the true gap may be missed. The edges' error also passes into the formation energies of charged states, and of those with a shallow or localised carrier.", "The remaining notes are on the crystal's structure and ground state.", "The gap in r²SCAN is typically 20 to 30% too narrow, by our tests."], "caution": "Some of these results are doubtful; see the notes after them.", "structure": {"cell": {"a": 11.859, "b": 6.515, "c": 5.451, "beta": 110.71}, "sites": [["Sr", "4i", 0.2798, 0, 0.8409], ["Hf", "2a", 0, 0, 0], ["Hf", "4h", 0, 0.2629, 0.5], ["O", "4i", 0.0961, 0, 0.4071], ["O", "4i", 0.3969, 0, 0.5445], ["O", "8j", 0.1027, 0.2169, 0.8912]], "relaxed_in": "r²SCAN", "starting_structure": "a calculated one from the Alexandria database"}, "values": {"host_band_gap_eV": 5.95, "stable_charges": [1, 0, -1], "transition_levels": [{"charges": "+1/0", "above_valence_band_eV": null, "below_conduction_band_eV": null}, {"charges": "0/-1", "above_valence_band_eV": 1.27, "below_conduction_band_eV": 4.68, "kind": "hole localised at the defect"}], "formation_energy_with_fermi_level_at_valence_band_top_eV": {"+1": 1.96, "0": 2.18, "-1": 3.44}, "formation_energy_with_fermi_level_in_mid_gap_eV": 0.47, "growth_for_these_energies": {"favours_the_defect": "most", "chemical_potentials_from_elements_at_0_K_eV": {"Li": -2.77, "Sr": -5.75}, "in_equilibrium_with": ["the phases into which the crystal would decompose, in its place", "O₂ gas at 1000 K and 1 bar", "solid HfO₂ from the Materials Project", "solid SrHfO₃ from the Materials Project", "solid Li₂HfO₃ from the Materials Project"]}, "unpaired_electrons": {"+1": 0, "0": 1, "-1": 0}, "capture_of_a_carrier": {"charge_before": 0, "captures": "electron", "zero_phonon_line_eV": 4.69, "relaxation_energy_eV": 1.38, "mean_phonon_energy_meV": 47, "huang_rhys_factor": 29.5, "classical_barrier_to_nonradiative_capture_eV": 1.99, "emission_peak_if_radiative_eV": 3.31, "emission_width_at_300_K_eV": 0.7}}, "ground_state": {"method": "r²SCAN", "program": "our DFT code", "energy_above_hull_meV_per_atom": 69, "magnetic_order": "none"}, "notes_on_the_results": {"notes": ["Aligned by the mean electrostatic potential, HSE06's valence-band top lies 0.73 eV below r²SCAN's, and its conduction-band bottom 0.37 eV above r²SCAN's, whose gap is 4.86 eV with the supercell's settings. These values leave out spin–orbit coupling, which hardly changes the ground state's gap. Unless it is said below, a deep level stays put while those edges move, so its depth changes by that edge's shift.", "The level (+1/0) isn't settled, since if the localised hole comes out too deep, it comes out too near the valence band. The crossing (+1/−1) doesn't depend on that, and lies 0.74 eV above the valence-band top. At the level (0/−1) the hole is localised on a single O (one with 2 Hf and 1 Sr neighbours). Its energy is taken from the orbital that it empties, in the distorted cell with that orbital filled, since r²SCAN would spread it out, and moves with the valence-band top from r²SCAN to HSE06.", "At a charge of −1, it has 3 O at 2.00 to 2.03 Å, where Sr had 6 O at 2.46 to 2.63 Å (of which 3 O are now 3.52 to 3.67 Å away), and lies 1.0 Å off the site. At a charge of +1, it has 3 O at 1.90 to 2.33 Å, where Sr had 6 O at 2.46 to 2.63 Å (of which 3 O are now 3.24 to 3.60 Å away), and lies 0.8 Å off the site, and one O atom has moved 1.4 Å off its site, and two O have formed a bond of 1.51 Å. At a charge of 0 the defect has the localised hole. 77% of its orbital is on one O, with 6% on another O nearby. The first O's 2 bonds to Hf, of 2.02 Å, lengthen by between 0.15 and 0.18 Å, and its bond to Sr, of 2.40 Å, lengthens by 0.07 Å.", "These energies put the crystal 69 meV per atom above its competing phases of other formulas, so it is taken as level with them, which narrows the chemical potentials' range or fixes them.", "At a charge of 0 the defect can capture an electron from the conduction-band bottom, which frees 4.69 eV. The atoms then move, by 3.4 amu^½ Å in mass-weighted distance, and give 1.38 eV to phonons, so the emission peaks at 3.31 eV. Of that relaxation, 0.42 eV is the correction for the cell's size, mostly for the ions' polarisation beyond it. The motion and its forces are only those within the cell. By the forces that set off that motion, the phonons' mean energy is 47 meV, and so the Huang–Rhys factor is 29. That makes the band 0.60 eV wide at half its height in the cold, and 0.70 eV at 300 K. The two states' parabolas cross 2.0 eV up, which is the classical barrier to capture without light. Any error in HSE06's gap passes into these energies. Stiff modes rule the phonons' mean energy, so the Huang–Rhys factor is a lower bound. The electron is taken from its band's edge, though by this method it first traps itself in this crystal, by 0.34 eV, which would lower the zero-phonon line by as much. In our tests in GaN, this method's emission peaks were 0.15 to 0.9 eV too low.", "By this method a hole also traps itself in the perfect crystal, by 0.79 eV, so no more than the rest of its depth binds it to the defect.", "These numbers aren't settled, and are only for information. Counted from the valence-band top, the runs put the level (+1/0) at 0.22 eV.", "O₂ is taken as no richer than at 1000 K and 1 bar, and all else is at 0 K. With the Fermi level less than 2.51 eV below the conduction-band bottom its energy is below zero, so it would form until it had pushed the Fermi level back. No growth is in equilibrium with so unstable a crystal. Its own atoms' chemical potentials are on average 0.07 eV higher than those that are used, and one element's may be many times that, which would shift the formation energies, but not the levels."]}, "run_times": {"this_property": ["Our DFT code, r²SCAN single point (13 atoms, 48 k-points): 8 s on 4 vCPUs (Intel Xeon 6975P-C).", "Our DFT code, HSE06 single point with band energies (13 atoms, 30 k-points, bands at 5 k-points): 40 s on 16 vCPUs (AMD EPYC).", "Our DFT code, r²SCAN single point with band energies (13 atoms, 135 k-points, bands at 4 k-points): 20 s on 4 vCPUs (Intel Xeon 6975P-C).", "Our DFT code, r²SCAN DFPT Γ-point phonons, permittivity and Born charges with their ground state (13 atoms, 48 k-points, further k-points of its own for the field's response): 5 s on one H100 GPU.", "pydefect, finite-size charge corrections, 22 runs: 2 to 3 s each on 4 vCPUs (AMD EPYC), summing to 59 s.", "Its runs, timed or not, include those on the perfect crystal, and any on an element, but not those behind its hull of competing phases."]}}